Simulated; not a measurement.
{"formula": "CsPbRuBr6", "space_group": "C2", "property": "electric field gradients and quadrupole couplings", "method": {"name": "r²SCAN+rVV10", "program": "dft", "known_error": "In our tests on 74 crystals, none a known magnet or with a U, 83 quadrupole couplings lay typically 10% from the measured ones, but small ones can be far off, and in four salts with nearly degenerate d orbitals Fe's Mössbauer splittings were mostly 1.6 to 3 times too large."}, "notes": ["The gradients are for atoms at rest. Vzz is the tensor's principal value of largest size. A coupling is the size of eQVzz/h, for the isotope's tabulated quadrupole moment Q (Stone, IAEA, INDC(NDS)-0833, 2021). A site's number counts its element's sites in the structure's order.", "Spin–orbit coupling is left out, which can move the gradients at and beside Pb. In our tests it moved some heavy elements' by next to nothing, and Bi's in Bi₂Se₃ by over half.", "We haven't compared a gradient at Pb with measurement, so the known error doesn't cover it.", "The gradients are those of the magnetic state, whose order, uneven filling of the orbitals or slight distortion can give a site a gradient or an asymmetry that the structure's symmetry forbids. Where it makes a site's atoms differ, the largest is given. An NQR line leaves out the hyperfine field of that order, which would split it.", "The remaining notes are on the crystal's structure and ground state.", "Without a U, the gap in r²SCAN+rVV10 of a compound with moments on an open d shell can be several times too narrow.", "The magnetic orders were compared without spin–orbit coupling, which is strong on Ru, and can change which is lowest.", "r²SCAN+rVV10 can choose the wrong magnetic order, or give one to a crystal that really has none."], "caution": "Some of these results are doubtful; see the notes after them.", "structure": {"cell": {"a": 16.739, "b": 11.166, "c": 7.573, "beta": 114.75}, "sites": [["Cs", "2a", 0, 0, 0], ["Cs", "2b", 0, 0.4486, 0.5], ["Pb", "4c", 0.2473, 0.6728, 0.1661], ["Ru", "4c", 0.2207, 0.3074, 0.2794], ["Br", "4c", 0.1082, 0.2624, 0.9339], ["Br", "4c", 0.1257, 0.1949, 0.4166], ["Br", "4c", 0.133, 0.4943, 0.2473], ["Br", "4c", 0.1732, 0.849, 0.3821], ["Br", "4c", 0.1812, 0.9215, 0.8437], ["Br", "4c", 0.2002, 0.6205, 0.7315]], "relaxed_in": "r²SCAN+rVV10", "starting_structure": "a calculated one from the Alexandria database"}, "values": {"sites": {"Cs1": {"Vzz_1e21_V_per_m2": -2.83, "asymmetry": 0.75, "isotope": "133Cs", "quadrupole_coupling_size_MHz": 0.234, "highest_NQR_line_MHz": 0.047}, "Cs2": {"Vzz_1e21_V_per_m2": -5.08, "asymmetry": 0.09, "isotope": "133Cs", "quadrupole_coupling_size_MHz": 0.422, "highest_NQR_line_MHz": 0.09}, "Pb": {"Vzz_1e21_V_per_m2": 11.1, "asymmetry": 0.38}, "Ru": {"Vzz_1e21_V_per_m2": -18.5, "asymmetry": 0.11, "isotope": "101Ru", "quadrupole_coupling_size_MHz": 206, "highest_NQR_line_MHz": 61.6}, "Br1": {"Vzz_1e21_V_per_m2": 25.7, "asymmetry": 0.65, "Vzz_axis": "towards a neighbouring Ru", "isotope": "79Br", "quadrupole_coupling_size_MHz": 192, "highest_NQR_line_MHz": 102}, "Br2": {"Vzz_1e21_V_per_m2": 25.3, "asymmetry": 0.81, "Vzz_axis": "towards a neighbouring Ru", "isotope": "79Br", "quadrupole_coupling_size_MHz": 189, "highest_NQR_line_MHz": 104}, "Br3": {"Vzz_1e21_V_per_m2": 26.8, "asymmetry": 0.49, "Vzz_axis": "towards a neighbouring Ru", "isotope": "79Br", "quadrupole_coupling_size_MHz": 200, "highest_NQR_line_MHz": 104}, "Br4": {"Vzz_1e21_V_per_m2": 30.5, "asymmetry": 0.26, "Vzz_axis": "towards a neighbouring Ru", "isotope": "79Br", "quadrupole_coupling_size_MHz": 227, "highest_NQR_line_MHz": 115}, "Br5": {"Vzz_1e21_V_per_m2": 26.1, "asymmetry": 0.96, "Vzz_axis": "towards a neighbouring Ru", "isotope": "79Br", "quadrupole_coupling_size_MHz": 195, "highest_NQR_line_MHz": 111}, "Br6": {"Vzz_1e21_V_per_m2": 30.6, "asymmetry": 0.65, "Vzz_axis": "towards a neighbouring Ru", "isotope": "79Br", "quadrupole_coupling_size_MHz": 228, "highest_NQR_line_MHz": 122}}}, "ground_state": {"method": "r²SCAN+rVV10", "program": "dft", "energy_above_hull_meV_per_atom": 74, "magnetic_order": "ferromagnetic", "kind_of_order_is_decided_in_this_method": false}, "notes_on_the_results": {"notes": ["By Löwdin's projections, Br3's p orbital along the axis of Vzz holds 1.63 electrons, and the two across it 1.84 each on average; Br4's p orbital along the axis of Vzz holds 1.59 electrons, and the two across it 1.86 each on average; Br6's p orbital along the axis of Vzz holds 1.60 electrons, and the two across it 1.86 each on average. These counts move charge from anions to cations, so they compare only between sites with like neighbours, and to about 0.03 electron. In our tests such counts followed large changes of a gradient, but not always those of about 10%.", "Where the asymmetry is near 1, Vzz's sign and axis say little.", "The remaining notes are on the crystal's structure and ground state.", "The crystal's relaxation began in space group P312 with 9 atoms in the primitive cell, and didn't keep that symmetry.", "The magnetic order is undecided, since an order that lay near or below parallel spins in rougher runs has no final run on this structure."]}, "run_times": {"this_property": ["r²SCAN+rVV10 single point with electric field gradients (36 atoms, 48 k-points, spin-polarised): 8.5 min on 16 vCPUs (Intel Xeon).", "r²SCAN+rVV10 single point (36 atoms, 48 k-points, spin-polarised): 6.7 min on 16 vCPUs (Intel Xeon).", "Together these used 4.1 vCPU-hours."]}}